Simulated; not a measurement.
{"formula": "CrCoGe", "space_group": "P6_3/mmc", "property": "magnetic ground state among collinear orders", "method": {"name": "r²SCAN", "program": "dft", "known_error": "On metals of V to Ni other than oxides and halides in our tests, it told rightly whether a magnet has a net moment or is an antiferromagnet in 82 of 96, made strong magnets' net moments 14% too large on average, and gave moments to 13 of 22 that have no magnetic order."}, "notes": ["The moments are spins alone, and a site's is that within a sphere whose radius is about 0.4 of its atom's shortest bond.", "A real form can lie above another if it is made at high pressure or temperature. DFT can also misrank two forms, as r²SCAN puts rutile above anatase, and hcp Co above bcc.", "r²SCAN puts the magnetic metals Cr, Fe and Co too low in energy beside many of their compounds, so one that has been made can seem unstable, most of all where that element is among its competing phases.", "r²SCAN can give a metal moments that are too large, or that the real one lacks, and can choose the wrong order.", "r²SCAN's large moments on Cr made several metals' volumes over 5% too large in our tests."], "caution": "Some of these results are doubtful; see the notes after them.", "values": {"magnetic_order": "antiferromagnetic", "kind_of_order_is_decided_in_this_method": true, "net_moment_μB_per_formula_unit": 0.0, "site_moments_μB": {"Cr": [2.91, -2.91]}, "list_of_orders": [{"order": "the ground state's order (spins opposed in all of the Cr–Cr pairs at 2.66 Å and none at 4.05 Å)", "energy_meV_per_magnetic_atom": -124}, {"order": "spins opposed in all of the Cr–Cr pairs at 2.66 Å and 2/3 at 4.05 Å", "energy_meV_per_magnetic_atom": -81}, {"order": "spins opposed in half of the Cr–Cr pairs at 2.66 Å and none at 4.05 Å", "energy_meV_per_magnetic_atom": -33}, {"order": "parallel spins", "energy_meV_per_magnetic_atom": 0}]}, "structure": {"cell": {"a": 4.096, "c": 5.154}, "sites": [["Cr", "2a", 0, 0, 0], ["Co", "2c", "1/3", "2/3", 0.25], ["Ge", "2d", "1/3", "2/3", 0.75]], "relaxed_in": "r²SCAN", "starting_structure": "a measured one from the Crystallography Open Database"}, "ground_state": {"method": "r²SCAN", "program": "dft", "energy_above_hull_meV_per_atom": 41}, "notes_on_the_results": {"notes": ["By their coarse meshes of k-points, the list's energies can be several meV off.", "The crystal lies 41 meV per atom above another structure of this formula, one built by analogy in space group Pnma.", "Spins are opposed in all of the Cr–Cr pairs at 2.58 Å. The spins form alternating (001) layers, 2.6 Å apart.", "This is the lowest state found from ten collinear starts. The list's distances and energies, per Cr, are from rougher runs with fewer k-points, on the structure relaxed from parallel spins. With the two compared states relaxed and with the full k-points, this state lies 146 meV per Cr below parallel spins. The list leaves out further states, from +109 up."]}}